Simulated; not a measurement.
{"material": "amorphous SiO₂/largely crystalline HfO₂ with an oxide layer of 50% Nb and 50% Zr, at 10.9×10¹⁴ cations/cm²", "family": "thinner and thicker dipole layers between amorphous silica and largely crystalline hafnia", "design": {"dopant": "Zr", "codopant": "Nb", "share": 50, "cations": 12}, "added_cations_1e14_per_cm2": {"Nb": 5.44, "Zr": 5.44}, "method": "Learned potentials made this structure. NEP89 quenched the two films, and PET-MAD relaxed them, and then, with every mass set to 25 u, melted the middle of the stack at 5000 K, held it at 3200 K for 4.5 ps, cooled it to 1400 K in 9 ps and then to 100 K, and relaxed it. r²SCAN at 500 eV (PAW, Γ point, dipole correction) then relaxed it for up to 12 steps, towards 0.12 eV/Å. Atoms tagged 0 stayed where the potentials put them, and those tagged 2 moved as one body. The undoped stacks' and crystalline oxides' values were calculated beforehand in the DFT code, with the same PAW files. A threshold shift is the vacuum step of a blank, which is the same stack with a layer of HfO₂, less this stack's. The blank's layer has as many cations as this one. What HSE06 adds to the blank is taken from a blank with eight. No cell was tested for whether bonds still join the silica to the hafnia.", "check_against_measurements": "At this dose the method failed its check. With La, Al and Y, mean shifts from the blank were 0.37 V off, where predicting no shift gives 0.29, though the three came out in the measured order. From the stack with no layer, which wasn't the check's zero, they were 0.20 V off. The measured values were interpolated or scaled from other doses, and the other elements and quantities are unchecked at this one. No measured shift was compared for Nb. No measured shift was compared for Zr.", "limits": "There is no silicon channel, gate metal or fixed charge, and the layer was put at the interface by hand. The potentials have no explicit long-range electrostatics. PET-MAD's energies favour large dipoles more than r²SCAN's do, so it probably exaggerates differences between layers. The slab's free faces can set its gap. The melt's height is fixed by an assumed volume for each oxide, which the added thickness mostly repeats.", "note": "This is one small glass. Its step scatters from glass to glass by 0.6 to 1.2 V, depending on the layer, so only the mean of many is a prediction. A state's shares are as the DFT code divides it among the atoms, and another division would give other shares.", "zero_of_the_shifts": "The blank only adds HfO₂ to HfO₂, which should shift nothing, yet its vacuum step lies 0.41 ± 0.05 V from that of the stack with no layer, for an unknown cause. So the zero of these shifts is unsure by about that much, and those from the blank were mostly more negative than the measured ones. This layer's mean shift is negative from the blank and positive from the stack with no layer, so the calculation doesn't show which way it moves a threshold.", "threshold_shift_of_all_cells_V": {"mean": -0.252, "standard_error": 0.07, "cells": 127, "mean_from_the_stack_with_no_layer": 0.148}, "r2SCAN": {"vacuum_step_hafnia_less_silica_eV": -0.651, "slab_gap_eV": 3.241, "highest_filled_state_shares": {"O": 0.94, "Si": 0.0, "Hf": 0.04, "Zr": 0.01, "Nb": 0.01}, "lowest_empty_state_shares": {"O": 0.34, "Si": 0.0, "Hf": 0.05, "Zr": 0.01, "Nb": 0.59}, "threshold_shift_V": -0.433, "largest_force_left_eV_per_angstrom": 0.474, "dopants": {"Nb": {"effective_coordination_number": 4.85, "oxygen_bond_angstrom": 1.916, "share_of_its_oxygens_on_Si": 0.12, "share_of_its_oxygens_on_Hf": 0.5}, "Zr": {"effective_coordination_number": 5.24, "oxygen_bond_angstrom": 2.084, "share_of_its_oxygens_on_Si": 0.19, "share_of_its_oxygens_on_Hf": 0.44}}, "Si_O_Si_bridges": 44, "oxygens_on_one_Si": 8, "O_O_bonds": 0}, "structure_from_the_learned_potentials": {"cell_angstrom": [10.5, 10.5, 31.0], "elements": "O O O Si O O Si O O Si Si Si O O Si Si O Si O Si O Si Si Si O O Si O Si O O O Si Si O O Si O O Si O O Si O O O O O O O O O O Si O Si Si O O Si O O O O O O O O Si O O O O O O O Hf Hf Hf Hf Hf Hf O Hf O Hf O O O O Hf O Hf O O O Hf O O Hf O O O O O O Hf Hf O O O O Hf Hf O O O O O O O O O O Hf O O O O O Hf Hf Hf Hf O Hf O Hf O O O O O Hf Zr O O O Nb Zr O O Zr Zr O Nb Nb O O O O O O O O Nb O O O O O O Zr O O O O Zr Nb O O O Nb", "tags": "100100001000001110111101111100100010100001000010111100110001100001110101211222212111111212221122221122111111212121212111212221212211222212121221111111111111111111111111111111111111111", "positions_angstrom": [[10.357, 0.291, 12.271], [1.394, 6.51, 7.457], [8.62, 4.161, 5.2], [0.48, 6.709, 11.126], [8.257, 10.079, 8.739], [5.277, 7.773, 5.671], [3.845, 8.242, 6.239], [9.301, 0.424, 6.638], [4.993, 8.329, 10.238], [4.896, 7.31, 8.95], [1.675, 0.043, 8.825], [8.517, 4.153, 8.327], [9.757, 8.275, 7.371], [2.667, 0.768, 7.788], [7.892, 0.841, 9.793], [8.1, 1.676, 14.676], [3.549, 1.782, 12.44], [6.628, 7.547, 6.525], [4.332, 5.916, 9.582], [0.405, 1.142, 10.982], [3.972, 2.221, 9.894], [8.694, 0.122, 12.275], [4.367, 3.67, 6.242], [4.75, 8.158, 11.858], [8.59, 9.117, 12.959], [10.045, 5.406, 11.443], [8.431, 5.37, 11.279], [7.904, 6.944, 11.358], [2.022, 5.938, 6.074], [6.277, 7.185, 8.092], [7.562, 10.416, 11.092], [3.202, 4.806, 6.108], [3.911, 0.792, 6.777], [8.727, 9.536, 7.289], [6.652, 1.947, 9.492], [3.847, 7.892, 7.843], [7.637, 7.802, 12.718], [3.892, 2.138, 5.819], [4.679, 3.568, 7.832], [0.535, 7.675, 8.177], [0.061, 2.708, 6.368], [7.704, 4.625, 12.508], [7.195, 4.681, 5.87], [7.486, 8.92, 6.457], [1.434, 8.998, 8.421], [0.747, 5.16, 5.357], [8.149, 6.962, 14.034], [3.81, 9.864, 5.997], [10.488, 7.279, 9.662], [9.32, 1.462, 10.5], [6.102, 8.277, 12.736], [1.387, 2.477, 11.088], [7.202, 4.192, 7.408], [10.064, 4.243, 6.019], [5.156, 5.083, 14.349], [3.469, 5.725, 10.971], [5.148, 2.332, 8.76], [7.341, 6.294, 5.809], [0.371, 0.977, 8.624], [3.04, 2.656, 11.167], [1.639, 0.119, 10.437], [2.702, 7.331, 5.485], [9.688, 4.899, 7.47], [8.979, 2.593, 8.444], [5.714, 4.137, 5.392], [1.977, 6.236, 10.756], [3.412, 4.195, 11.442], [8.171, 4.767, 9.774], [9.943, 1.676, 7.492], [4.166, 6.666, 12.087], [5.21, 1.019, 7.773], [3.738, 9.268, 12.492], [9.987, 0.858, 25.8], [3.236, 6.35, 18.63], [6.028, 1.848, 21.59], [1.238, 3.251, 23.785], [2.99, 4.668, 24.266], [1.237, 2.005, 25.372], [8.243, 7.25, 25.376], [6.344, 3.338, 17.814], [6.489, 4.669, 24.265], [6.838, 5.641, 20.444], [6.057, 3.852, 19.693], [8.27, 8.442, 21.697], [2.768, 7.114, 21.877], [2.262, 0.042, 18.677], [6.462, 4.336, 22.166], [8.249, 8.499, 23.793], [6.377, 9.623, 22.122], [1.239, 5.778, 23.985], [9.99, 9.914, 24.278], [1.241, 8.5, 23.792], [1.544, 2.788, 21.534], [6.37, 4.983, 16.62], [9.993, 8.546, 25.755], [2.989, 8.548, 25.748], [8.239, 2.003, 25.37], [2.987, 3.301, 25.741], [0.079, 0.285, 18.036], [2.643, 5.657, 20.457], [9.988, 3.299, 25.746], [4.738, 0.53, 23.982], [7.054, 9.062, 17.195], [5.963, 1.386, 17.627], [8.344, 1.733, 19.987], [8.679, 4.624, 21.156], [4.746, 7.738, 21.873], [10.002, 0.643, 20.109], [4.74, 5.782, 23.977], [3.36, 1.875, 21.845], [6.486, 3.3, 25.736], [2.993, 4.394, 22.195], [2.987, 9.916, 24.275], [4.64, 0.291, 21.301], [2.994, 6.106, 25.794], [4.471, 9.641, 17.314], [8.241, 0.526, 23.986], [8.49, 9.455, 19.777], [8.261, 2.825, 17.418], [6.688, 7.058, 21.925], [2.988, 0.86, 25.797], [4.698, 8.753, 20.182], [1.236, 0.528, 23.988], [4.736, 3.256, 23.782], [6.488, 9.917, 24.274], [3.07, 3.718, 19.79], [6.49, 6.106, 25.793], [8.414, 7.023, 20.136], [8.244, 3.251, 23.784], [8.241, 5.779, 23.982], [8.019, 2.738, 21.619], [4.716, 3.452, 21.465], [4.737, 2.006, 25.366], [4.742, 7.252, 25.372], [9.989, 6.104, 25.798], [9.99, 4.666, 24.27], [3.892, 0.686, 19.556], [1.24, 7.251, 25.377], [10.097, 2.071, 21.791], [6.491, 8.548, 25.746], [4.741, 5.846, 20.83], [4.74, 8.504, 23.79], [6.486, 0.859, 25.795], [1.138, 8.37, 21.645], [4.534, 7.895, 18.283], [9.683, 7.543, 17.762], [9.867, 9.769, 22.086], [4.548, 7.053, 16.377], [9.528, 4.116, 17.203], [1.398, 6.886, 17.487], [3.194, 9.631, 22.201], [6.42, 7.018, 18.771], [10.173, 7.947, 14.342], [2.393, 3.345, 17.818], [1.208, 1.845, 19.744], [5.915, 0.016, 16.483], [3.495, 0.311, 13.604], [1.167, 9.772, 20.252], [4.38, 3.525, 17.178], [0.601, 5.058, 18.404], [2.281, 8.635, 17.911], [0.858, 7.033, 15.59], [2.388, 1.392, 17.151], [1.996, 0.462, 14.554], [10.288, 9.617, 15.269], [8.106, 8.145, 18.443], [0.423, 7.633, 12.456], [4.839, 0.37, 14.846], [9.011, 4.965, 15.668], [7.146, 2.964, 14.876], [0.538, 3.0, 16.914], [9.998, 7.147, 21.856], [0.468, 0.837, 16.123], [8.065, 1.327, 13.107], [9.619, 1.905, 15.13], [7.478, 0.391, 15.43], [8.646, 5.067, 18.723], [7.246, 4.891, 14.476], [9.988, 5.724, 20.089], [1.042, 7.012, 19.905], [2.53, 5.034, 16.495], [0.777, 4.654, 21.039], [4.457, 5.258, 16.053]]}, "structure_after_r2SCAN": {"cell_angstrom": [10.5, 10.5, 31.0], "elements": "O O O Si O O Si O O Si Si Si O O Si Si O Si O Si O Si Si Si O O Si O Si O O O Si Si O O Si O O Si O O Si O O O O O O O O O O Si O Si Si O O Si O O O O O O O O Si O O O O O O O Hf Hf Hf Hf Hf Hf O Hf O Hf O O O O Hf O Hf O O O Hf O O Hf O O O O O O Hf Hf O O O O Hf Hf O O O O O O O O O O Hf O O O O O Hf Hf Hf Hf O Hf O Hf O O O O O Hf Zr O O O Nb Zr O O Zr Zr O Nb Nb O O O O O O O O Nb O O O O O O Zr O O O O Zr Nb O O O Nb", "tags": "100100001000001110111101111100100010100001000010111100110001100001110101211222212111111212221122221122111111212121212111212221212211222212121221111111111111111111111111111111111111111", "positions_angstrom": [[10.33, 0.212, 12.246], [1.394, 6.51, 7.457], [8.62, 4.161, 5.2], [0.506, 6.66, 11.091], [8.257, 10.079, 8.739], [5.277, 7.773, 5.671], [3.845, 8.242, 6.239], [9.301, 0.424, 6.638], [5.078, 8.294, 10.238], [4.896, 7.31, 8.95], [1.675, 0.043, 8.825], [8.517, 4.153, 8.327], [9.757, 8.275, 7.371], [2.667, 0.768, 7.788], [7.914, 0.825, 9.831], [8.353, 1.476, 14.77], [3.685, 1.82, 12.401], [6.628, 7.547, 6.525], [4.354, 5.903, 9.559], [0.39, 1.109, 11.0], [3.947, 2.223, 9.865], [8.698, -0.037, 12.349], [4.367, 3.67, 6.242], [4.861, 8.073, 11.847], [8.636, 8.964, 13.003], [10.173, 5.269, 11.295], [8.554, 5.232, 11.262], [7.99, 6.776, 11.425], [2.022, 5.938, 6.074], [6.277, 7.185, 8.092], [7.611, 10.369, 11.12], [3.202, 4.806, 6.108], [3.911, 0.792, 6.777], [8.727, 9.536, 7.289], [6.647, 1.915, 9.517], [3.847, 7.892, 7.843], [7.722, 7.638, 12.773], [3.892, 2.138, 5.819], [4.679, 3.568, 7.832], [0.535, 7.675, 8.177], [0.061, 2.708, 6.368], [7.953, 4.373, 12.477], [7.195, 4.681, 5.87], [7.486, 8.92, 6.457], [1.434, 8.998, 8.421], [0.747, 5.16, 5.357], [8.19, 6.769, 14.075], [3.81, 9.864, 5.997], [10.476, 7.275, 9.656], [9.342, 1.48, 10.476], [6.191, 8.134, 12.75], [1.4, 2.424, 11.149], [7.202, 4.192, 7.408], [10.064, 4.243, 6.019], [5.445, 4.785, 14.164], [3.482, 5.724, 10.938], [5.148, 2.332, 8.76], [7.341, 6.294, 5.809], [0.371, 0.977, 8.624], [3.043, 2.652, 11.158], [1.631, 0.101, 10.434], [2.702, 7.331, 5.485], [9.688, 4.899, 7.47], [8.979, 2.593, 8.444], [5.714, 4.137, 5.392], [2.031, 6.323, 10.688], [3.362, 4.203, 11.407], [8.151, 4.73, 9.765], [9.943, 1.676, 7.492], [4.206, 6.616, 12.077], [5.21, 1.019, 7.773], [3.9, 9.258, 12.404], [10.512, 0.643, 25.478], [3.851, 6.057, 18.301], [6.536, 1.635, 21.275], [1.763, 3.036, 23.463], [3.516, 4.453, 23.944], [1.763, 1.79, 25.05], [8.769, 7.035, 25.054], [6.736, 3.139, 17.459], [7.015, 4.454, 23.943], [7.366, 5.41, 20.116], [6.559, 3.647, 19.358], [8.736, 8.283, 21.357], [3.295, 6.916, 21.572], [2.818, -0.246, 18.318], [7.004, 4.109, 21.845], [8.774, 8.284, 23.471], [6.895, 9.397, 21.783], [1.765, 5.564, 23.663], [10.516, 9.699, 23.956], [1.766, 8.285, 23.47], [2.086, 2.599, 21.232], [6.669, 4.927, 16.435], [10.519, 8.332, 25.433], [3.514, 8.333, 25.426], [8.764, 1.788, 25.048], [3.512, 3.086, 25.419], [0.569, 0.045, 17.795], [3.202, 5.463, 20.158], [10.513, 3.084, 25.424], [5.264, 0.315, 23.66], [6.919, 8.682, 17.047], [6.315, 1.179, 17.536], [8.856, 1.466, 19.738], [9.23, 4.393, 20.899], [5.282, 7.526, 21.546], [10.545, 0.446, 19.831], [5.266, 5.568, 23.655], [3.872, 1.673, 21.579], [7.012, 3.085, 25.414], [3.516, 4.198, 21.894], [3.512, 9.702, 23.953], [5.121, 0.105, 20.991], [3.519, 5.891, 25.472], [4.629, 9.611, 17.142], [8.766, 0.311, 23.664], [8.917, 9.283, 19.409], [8.717, 2.677, 17.34], [7.23, 6.844, 21.599], [3.514, 0.645, 25.475], [5.169, 8.543, 19.832], [1.762, 0.313, 23.666], [5.262, 3.041, 23.46], [7.014, 9.702, 23.952], [3.583, 3.503, 19.548], [7.016, 5.891, 25.471], [8.921, 6.898, 19.782], [8.77, 3.036, 23.462], [8.767, 5.564, 23.66], [8.538, 2.507, 21.336], [5.244, 3.249, 21.169], [5.263, 1.791, 25.044], [5.267, 7.037, 25.05], [10.515, 5.889, 25.476], [10.516, 4.451, 23.948], [4.324, 0.551, 19.297], [1.766, 7.036, 25.055], [10.647, 1.855, 21.491], [7.017, 8.333, 25.424], [5.268, 5.616, 20.578], [5.265, 8.29, 23.468], [7.012, 0.644, 25.473], [1.685, 8.172, 21.312], [5.046, 7.742, 17.908], [9.779, 7.431, 17.1], [10.388, 9.537, 21.74], [4.734, 6.916, 16.002], [9.954, 3.96, 17.002], [1.989, 6.563, 17.194], [3.712, 9.412, 21.883], [6.847, 6.73, 18.532], [10.335, 7.694, 14.46], [2.802, 3.01, 17.658], [1.697, 1.743, 19.387], [6.167, -0.129, 16.334], [3.799, 0.298, 13.485], [1.74, 9.611, 19.964], [4.748, 3.308, 16.914], [1.004, 4.917, 18.146], [2.736, 8.315, 17.686], [1.334, 6.849, 15.348], [2.799, 1.167, 16.846], [2.286, 0.306, 14.385], [10.608, 9.46, 15.109], [8.408, 7.96, 18.13], [0.377, 7.472, 12.478], [5.231, 0.34, 14.66], [9.371, 4.764, 15.45], [7.356, 2.727, 15.113], [0.941, 2.81, 16.728], [10.522, 6.916, 21.505], [0.803, 0.693, 15.924], [8.053, 1.134, 13.222], [9.906, 1.782, 14.969], [7.934, 0.14, 15.592], [9.117, 4.935, 18.517], [7.529, 4.68, 14.42], [10.494, 5.552, 19.889], [1.586, 6.815, 19.57], [2.863, 4.769, 16.255], [1.327, 4.463, 20.747], [4.748, 5.074, 15.844]]}, "run_times": ["melt and quench of 2 cells with the learned potential PET-MAD, 64 runs (183 atoms): 2,606 to 5,944 s each on 4 vCPUs (AMD EPYC, Intel Xeon).", "r²SCAN relaxation, 127 runs (183 atoms): 111 to 763 s each on 16 vCPUs (AMD EPYC, Intel Xeon).", "HSE06 single point, 4 runs (183 atoms): 611 to 882 s each on 16 vCPUs (AMD EPYC, Intel Xeon)."]}